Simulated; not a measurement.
{"series": "Core levels after adsorption of the secondary amines on Ir(111), with a quarter layer of O in fcc hollows (2×2)", "what_changes": "the alkyl groups", "about": "These values are gathered from the members' own records, and the series may have further members that aren't given here. A pair of members is compared in the methods that have both. The methods disagree on it if two put it in opposite orders, each by more than any stated margin, and it's otherwise too close to tell if one is within that margin. Signs are counted likewise. A percentage is null where the mean size is within the margin. Agreement between methods doesn't show that they're right.", "quantities": [{"quantity": "N 1s binding energy from the Fermi level, in eV", "methods_and_checks": ["Plane-wave PAW DFT in VASP 6.6.1, as the difference of total energies with and without a core hole, corrected on a surface for the hole's periodic images. Each functional takes the same structure, which r²SCAN+rVV10 in our DFT code relaxed, mostly from a learned potential's proposal. Each element's binding energies are tied to one measured line, so the functionals' agreement on their size shows little, and it's their changes between members that test them. The runs have a frozen core, and on our test molecules r²SCAN's 2p shifts of Al, Si, P and S were on average 6 to 7% larger than all-electron PySCF's, by up to 0.6 eV, and some metals' were off by as large a share or more. A small shift whose initial- and final-state parts nearly cancel can be off by a larger one. A member with unlike atoms of an element gives the sort that its note names. Unless the quantity names an element, that atom can be of another element from one member to the next, as the one that binds comes first. Outside metals each face has its own zero, its vacuum level, so a change of binding energy between faces includes that of their potentials, and spectra wouldn't show it as it stands. Members can differ in their site and coverage, and their own records have the known errors."], "members": [{"member": "HNMe2", "note": "1s of N in HNMe2, bonded to H and 2 C, and to Ir of the surface; its sort is unchecked against measurements", "r²SCAN": 399.81, "RPBE": 399.9, "PBEsol": 399.93}, {"member": "HNEtMe", "note": "1s of N in HNEtMe, bonded to H and 2 C, and to Ir of the surface; its sort is unchecked against measurements", "r²SCAN": 399.64, "RPBE": 399.74, "PBEsol": 399.77}, {"member": "HNEt2", "note": "1s of N in HNEt2, bonded to H and 2 C, and to Ir of the surface; its sort is unchecked against measurements", "r²SCAN": 399.29, "RPBE": 399.4, "PBEsol": 399.43}], "agreement": {"margin": 0.1, "all methods": {"on_each_member's_sign": {"agree": 3, "disagree": 0}, "on_each_pair's_order": {"agree": 3, "disagree": 0}}, "RPBE against r²SCAN": {"on_each_member's_sign": {"agree": 3, "disagree": 0}, "on_each_pair's_order": {"agree": 3, "disagree": 0}, "mean_difference": 0.1, "mean_absolute_difference_as_percent_of_the_mean_size": 0.0, "mean_absolute_difference_in_changes_between_members_as_percent_of_their_mean_size": 3.8}, "PBEsol against r²SCAN": {"on_each_member's_sign": {"agree": 3, "disagree": 0}, "on_each_pair's_order": {"agree": 3, "disagree": 0}, "mean_difference": 0.13, "mean_absolute_difference_as_percent_of_the_mean_size": 0.0, "mean_absolute_difference_in_changes_between_members_as_percent_of_their_mean_size": 3.8}}}, {"quantity": "shift of the named atom's line from the free molecule's, in eV", "methods_and_checks": ["Plane-wave PAW DFT in VASP 6.6.1, as the difference of total energies with and without a core hole, corrected on a surface for the hole's periodic images. Each functional takes the same structure, which r²SCAN+rVV10 in our DFT code relaxed, mostly from a learned potential's proposal. Each element's binding energies are tied to one measured line, so the functionals' agreement on their size shows little, and it's their changes between members that test them. The runs have a frozen core, and on our test molecules r²SCAN's 2p shifts of Al, Si, P and S were on average 6 to 7% larger than all-electron PySCF's, by up to 0.6 eV, and some metals' were off by as large a share or more. A small shift whose initial- and final-state parts nearly cancel can be off by a larger one. A member with unlike atoms of an element gives the sort that its note names. Unless the quantity names an element, that atom can be of another element from one member to the next, as the one that binds comes first. Outside metals each face has its own zero, its vacuum level, so a change of binding energy between faces includes that of their potentials, and spectra wouldn't show it as it stands. Members can differ in their site and coverage, and their own records have the known errors."], "members": [{"member": "HNMe2", "note": "1s of N in HNMe2, bonded to H and 2 C, and to Ir of the surface; counted from free HNMe2's N bonded to H and 2 C; its sort is unchecked against measurements", "r²SCAN": 0.66, "RPBE": 0.53, "PBEsol": 0.7}, {"member": "HNEtMe", "note": "1s of N in HNEtMe, bonded to H and 2 C, and to Ir of the surface; counted from free HNEtMe's N bonded to H and 2 C; its sort is unchecked against measurements", "r²SCAN": 0.71, "RPBE": 0.59, "PBEsol": 0.76}, {"member": "HNEt2", "note": "1s of N in HNEt2, bonded to H and 2 C, and to Ir of the surface; counted from free HNEt2's N bonded to H and 2 C; its sort is unchecked against measurements", "r²SCAN": 0.56, "RPBE": 0.46, "PBEsol": 0.62}], "agreement": {"margin": 0.1, "all methods": {"on_each_member's_sign": {"agree": 3, "disagree": 0}, "on_each_pair's_order": {"agree": 1, "disagree": 0, "too_close_to_tell": 2}}, "RPBE against r²SCAN": {"on_each_member's_sign": {"agree": 3, "disagree": 0}, "on_each_pair's_order": {"agree": 1, "disagree": 0, "too_close_to_tell": 2}, "mean_difference": -0.117, "mean_absolute_difference_as_percent_of_the_mean_size": 18.1, "mean_absolute_difference_in_changes_between_members_as_percent_of_their_mean_size": null}, "PBEsol against r²SCAN": {"on_each_member's_sign": {"agree": 3, "disagree": 0}, "on_each_pair's_order": {"agree": 1, "disagree": 0, "too_close_to_tell": 2}, "mean_difference": 0.05, "mean_absolute_difference_as_percent_of_the_mean_size": 7.8, "mean_absolute_difference_in_changes_between_members_as_percent_of_their_mean_size": null}}}, {"quantity": "C 1s binding energy from the Fermi level, in eV", "methods_and_checks": ["Plane-wave PAW DFT in VASP 6.6.1, as the difference of total energies with and without a core hole, corrected on a surface for the hole's periodic images. Each functional takes the same structure, which r²SCAN+rVV10 in our DFT code relaxed, mostly from a learned potential's proposal. Each element's binding energies are tied to one measured line, so the functionals' agreement on their size shows little, and it's their changes between members that test them. The runs have a frozen core, and on our test molecules r²SCAN's 2p shifts of Al, Si, P and S were on average 6 to 7% larger than all-electron PySCF's, by up to 0.6 eV, and some metals' were off by as large a share or more. A small shift whose initial- and final-state parts nearly cancel can be off by a larger one. A member with unlike atoms of an element gives the sort that its note names. Unless the quantity names an element, that atom can be of another element from one member to the next, as the one that binds comes first. Outside metals each face has its own zero, its vacuum level, so a change of binding energy between faces includes that of their potentials, and spectra wouldn't show it as it stands. Members can differ in their site and coverage, and their own records have the known errors."], "members": [{"member": "HNMe2", "note": "1s of C in HNMe2, bonded to 3 H and N; its sort is unchecked against measurements", "r²SCAN": 285.21, "RPBE": 285.29, "PBEsol": 285.2}, {"member": "HNEtMe", "note": "1s of C in HNEtMe, bonded to 2 H, N and C; its sort is unchecked against measurements", "r²SCAN": 285.19, "RPBE": 285.26, "PBEsol": 285.21}, {"member": "HNEt2", "note": "1s of C in HNEt2, bonded to 2 H, N and C; its sort is unchecked against measurements", "r²SCAN": 285.04, "RPBE": 285.11, "PBEsol": 285.05}], "agreement": {"margin": 0.1, "all methods": {"on_each_member's_sign": {"agree": 3, "disagree": 0}, "on_each_pair's_order": {"agree": 2, "disagree": 0, "too_close_to_tell": 1}}, "RPBE against r²SCAN": {"on_each_member's_sign": {"agree": 3, "disagree": 0}, "on_each_pair's_order": {"agree": 2, "disagree": 0, "too_close_to_tell": 1}, "mean_difference": 0.0733, "mean_absolute_difference_as_percent_of_the_mean_size": 0.0, "mean_absolute_difference_in_changes_between_members_as_percent_of_their_mean_size": 5.9}, "PBEsol against r²SCAN": {"on_each_member's_sign": {"agree": 3, "disagree": 0}, "on_each_pair's_order": {"agree": 2, "disagree": 0, "too_close_to_tell": 1}, "mean_difference": 0.00667, "mean_absolute_difference_as_percent_of_the_mean_size": 0.0, "mean_absolute_difference_in_changes_between_members_as_percent_of_their_mean_size": 17.6}}}, {"quantity": "shift from the substrate's own line, of a surface atom that the species has changed, in eV", "methods_and_checks": ["Plane-wave PAW DFT in VASP 6.6.1, as the difference of total energies with and without a core hole, corrected on a surface for the hole's periodic images. Each functional takes the same structure, which r²SCAN+rVV10 in our DFT code relaxed, mostly from a learned potential's proposal. Each element's binding energies are tied to one measured line, so the functionals' agreement on their size shows little, and it's their changes between members that test them. The runs have a frozen core, and on our test molecules r²SCAN's 2p shifts of Al, Si, P and S were on average 6 to 7% larger than all-electron PySCF's, by up to 0.6 eV, and some metals' were off by as large a share or more. A small shift whose initial- and final-state parts nearly cancel can be off by a larger one. A member with unlike atoms of an element gives the sort that its note names. Unless the quantity names an element, that atom can be of another element from one member to the next, as the one that binds comes first. Outside metals each face has its own zero, its vacuum level, so a change of binding energy between faces includes that of their potentials, and spectra wouldn't show it as it stands. Members can differ in their site and coverage, and their own records have the known errors."], "members": [{"member": "HNMe2", "note": "4f7/2 of surface Ir bonded to 9 Ir, and to N of the species; its sort is unchecked against measurements", "r²SCAN": -0.33, "RPBE": -0.33, "PBEsol": -0.32}, {"member": "HNEtMe", "note": "4f7/2 of surface Ir bonded to 9 Ir, and to N of the species; its sort is unchecked against measurements", "r²SCAN": -0.33, "RPBE": -0.33, "PBEsol": -0.31}, {"member": "HNEt2", "note": "4f7/2 of surface Ir bonded to 9 Ir, and to N of the species; its sort is unchecked against measurements", "r²SCAN": -0.37, "RPBE": -0.38, "PBEsol": -0.35}], "agreement": {"margin": 0.1, "all methods": {"on_each_member's_sign": {"agree": 3, "disagree": 0}, "on_each_pair's_order": {"agree": 0, "disagree": 0, "too_close_to_tell": 3}}, "RPBE against r²SCAN": {"on_each_member's_sign": {"agree": 3, "disagree": 0}, "on_each_pair's_order": {"agree": 0, "disagree": 0, "too_close_to_tell": 3}, "mean_difference": -0.00333, "mean_absolute_difference_as_percent_of_the_mean_size": 1.0, "mean_absolute_difference_in_changes_between_members_as_percent_of_their_mean_size": null}, "PBEsol against r²SCAN": {"on_each_member's_sign": {"agree": 3, "disagree": 0}, "on_each_pair's_order": {"agree": 0, "disagree": 0, "too_close_to_tell": 3}, "mean_difference": 0.0167, "mean_absolute_difference_as_percent_of_the_mean_size": 4.9, "mean_absolute_difference_in_changes_between_members_as_percent_of_their_mean_size": null}}}]}